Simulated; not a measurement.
{"material": "an amorphous solid of 20.0% Ge, 8.0% Se, 72.0% Te by atoms", "nominal_atomic_percent": {"Ge": 20.0, "Se": 8.0, "Te": 72.0}, "how_its_cells_were_made": "A learned potential (a NEP) cooled 6 melts of about 100 atoms (starting temperature 1200 K) at 0.7 K/ps, under 0.3 GPa, and another, PET-MAD, annealed them. VASP, in r²SCAN+rVV10 without spin, then relaxed each glass's atoms and volume at 0 K. The melts were cooled under a load, which was chosen to bring six trial glasses near their measured densities. So fast a quench leaves more disorder than a real glass has, and the composition may really crystallise or unmix.", "cells": 6, "density": {"method": "The volume that VASP's r²SCAN+rVV10 gave after the learned potential's quench.", "known_error": "It was about 4% under the measured density in 32 chalcogenide glasses and films.", "g_per_cm3": 5.39}, "thermal_conductivity": {"method": "Calculated by the harmonic theory of Allen and Feldman, in r²SCAN+rVV10 without spin, by our plane-wave PAW DFT code. That relaxed each cell's atoms again at its volume, to 0.003 eV/Å, and found its force constants by perturbation theory, at 300 eV and Γ. They were interpolated to 4×4×4 wavevectors, with the long-ranged forces of the Born charges. Those forces are left out in cells 1, 4 and 6, where the filled and empty levels at that k-point, which may be a defect's, lie within 0.5 eV, and the levels there are smeared by 0.05 eV. A mode's diffusivity sums its couplings to the others by the heat flux, and we gave that sum's delta function a Gaussian's standard deviation of 0.27 to 0.28 meV, which is four spacings of the lower half of the modes. The modes have Bose–Einstein statistics, and the structure is frozen at every temperature. Anharmonicity, the long free paths of sound waves, any electrons' heat and a film's interfaces are left out.", "known_error": "It usually reads low, and it failed its check on changes. For about 35 chalcogenide glasses and films at room temperature, it gave a median of about 0.75 of the measured value, and 0.6 to 1.15 for eight in ten. Most bulk selenides read about 0.7, as did Ge₂Sb₂Te₅, the best-measured film, while one laboratory's films and two Te-rich glasses mostly read high. It followed the changes among bulk Ge–Ga–Se glasses, but among like tellurides it did worse than assuming none. Other temperatures are unchecked, and many such glasses soften or crystallise below 600 K.", "numerical_tests": "In tests on about ten chalcogenide cells, another k-point moved the value at 300 K by up to 4%, and the recommended 500 eV by about 1% at most. Leaving out the Born charges' forces lowered it by 2 to 6%. VASP's force constants, with our own sum, gave 7% more in one cell. Twice the atoms moved GeSe₂'s by −1 ± 3%.", "cautions": ["Some of these results are doubtful; see the notes after them."], "at_300_k_w_per_m_k": 0.128, "its_standard_error_over_the_cells": 0.004, "by_cell_at_300_k_w_per_m_k": {"1": 0.144, "2": 0.12, "3": 0.135, "4": 0.124, "5": 0.119, "6": 0.128}, "thermal_diffusivity_at_300_k_mm2_per_s": 0.111, "by_temperature_w_per_m_k": {"100 K": 0.121, "150 K": 0.125, "200 K": 0.127, "250 K": 0.128, "300 K": 0.128, "400 K": 0.129, "500 K": 0.129, "600 K": 0.129}, "notes_on_the_results": {"cautions": ["In cells 1 and 6, some interpolated modes away from Γ are imaginary, and are left out."]}}, "minimum_thermal_conductivity": {"method": "Cahill and Pohl's formula, for comparison, with the speeds of sound from Voigt's averages of VASP's r²SCAN+rVV10 elastic constants. For those a learned potential proposed how the ions follow a strain.", "known_error": "It reads high. For about 35 chalcogenides, the value at 300 K was a median 1.3 times the measured one, and 1.1 to 2.1 for eight in ten. Such cells' Young's moduli average about 14% under the measured ones, so the speeds are probably a little low.", "longitudinal_and_transverse_speeds_km_per_s": [2.23, 1.21], "at_300_k_w_per_m_k": 0.24, "at_high_temperature_w_per_m_k": 0.24}, "thermodynamics": {"method": "Our harmonic sums over the same r²SCAN+rVV10 modes of our DFT code, at constant volume.", "known_error": "They weren't checked against measurements. They leave out anharmonicity, expansion, the glass transition and the configurational entropy.", "heat_capacity_j_per_g_k": {"100 K": 0.178, "150 K": 0.198, "200 K": 0.207, "250 K": 0.212, "300 K": 0.215, "400 K": 0.218, "500 K": 0.219, "600 K": 0.22}, "vibrational_entropy_at_300_k_j_per_k_and_mole_of_atoms": 48.3, "zero_point_energy_mev_per_atom": 19.6}, "vibrations": {"method": "Our sums over the same harmonic r²SCAN+rVV10 modes and Allen–Feldman diffusivities of our DFT code, with the cells pooled. A participation ratio is 1 where all atoms share a mode's energy equally.", "known_error": "They weren't checked against measurements. In four cells of various glasses, VASP's wavenumbers agreed within about 5 cm⁻¹ (root mean square). So small a cell describes the lowest band poorly, and overstates a localised mode's participation ratio.", "columns": ["per cent of the modes", "their mean diffusivity in mm²/s", "per cent of the conductivity at 300 K", "their mean participation ratio at Γ", "per cent of the infrared intensity at Γ, by the Born charges of cells 2, 3 and 5"], "by_wavenumber_per_cm": {"0 to 20": [3.7, 0.428, 14.8, 0.34, 1.3], "20 to 40": [12.5, 0.246, 28.6, 0.46, 4.5], "40 to 60": [15.6, 0.172, 24.9, 0.45, 6.9], "60 to 80": [15.8, 0.122, 17.7, 0.43, 9.6], "80 to 100": [10.5, 0.073, 7.0, 0.33, 11.4], "100 to 120": [5.2, 0.037, 1.7, 0.16, 9.1], "120 to 140": [7.1, 0.031, 2.0, 0.16, 10.6], "140 to 160": [7.8, 0.024, 1.7, 0.15, 9.1], "160 to 180": [6.0, 0.011, 0.6, 0.08, 4.9], "180 to 200": [2.2, 0.004, 0.1, 0.04, 4.3], "200 to 220": [4.7, 0.008, 0.3, 0.06, 9.0], "220 to 240": [4.4, 0.011, 0.4, 0.07, 10.2], "240 to 260": [2.2, 0.008, 0.1, 0.06, 5.4], "260 to 280": [1.7, 0.003, 0.0, 0.04, 2.7], "280 to 300": [0.6, 0.001, 0.0, 0.03, 1.1]}}, "dielectric_response": {"method": "Perturbation theory in r²SCAN+rVV10 by our DFT code, on one shifted k-point, with the ions' part from the harmonic modes at Γ. One soft mode can dominate that part in a cell, so these are medians over cells 2, 3 and 5.", "known_error": "These weren't checked against measurements, and defect levels in a quenched cell's gap can inflate them. In 99 chalcogenide cells the electronic constant was a median 6% above that of a method in VASP, and the static one 9%. In cells 2, 3 and 5, the program warned that the k-points may be too few for this response.", "electronic_dielectric_constant": 14.9, "static_dielectric_constant": 29.6, "mean_born_charges_e": {"Ge": 2.23, "Se": -1.81, "Te": -0.41}}, "run_times": ["melt and quench on a learned NEP in LAMMPS, and an anneal on PET-MAD-S 1.6, 6 runs (100 atoms): 953 to 1,035 s each on 4 vCPUs (AMD EPYC).", "r²SCAN+rVV10 relaxation, perturbation theory and Allen–Feldman sums in our DFT code, 3 runs (100 atoms): 3,204 to 3,507 s each on 16 vCPUs (AMD EPYC).", "r²SCAN+rVV10 relaxation, perturbation theory with a field and Allen–Feldman sums in our DFT code, 3 runs (100 atoms): 3,130 to 4,081 s each on 16 vCPUs (AMD EPYC)."]}